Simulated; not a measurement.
{"formula": "NiPt3", "space_group": "I4/mmm", "property": "Bader charges", "method": {"name": "r²SCAN, with Bader's analysis of the density", "program": "our DFT code", "known_error": "In our tests on over 100 crystals, our DFT code's and VASP's mean charges of an element differed by 0.01 e in the median, and by about 0.3 e at most, in perchlorates, where our DFT code's match a calculation with all the electrons."}, "notes": ["A Bader charge is not an oxidation state: in a salt it's usually smaller, and in an alloy it also counts how the atoms share the space.", "Our own script averages the atoms' charges, and gives any maximum of the density on a bond between two like atoms of a non-metal or metalloid to those atoms.", "Electrons between the atoms, as in an electride, count as an atom's unless the density has a maximum there.", "The values leave out spin–orbit coupling.", "The remaining notes are on the crystal's structure and ground state.", "r²SCAN can give a metal moments that are too large, or that the real one lacks, and can choose the wrong order."], "values": {"mean_charges_e": {"Ni": 0.51, "Pt": -0.17}, "mean_basin_volumes_Å3": {"Ni": 10.0, "Pt": 15.8}}, "structure": {"cell": {"a": 3.852, "c": 7.719}, "sites": [["Ni", "2a", 0, 0, 0], ["Pt", "2b", 0, 0, 0.5], ["Pt", "4d", 0, 0.5, 0.25]], "relaxed_in": "r²SCAN", "starting_structure": "a calculated one from the Alexandria database"}, "ground_state": {"method": "r²SCAN", "program": "our DFT code", "energy_above_hull_meV_per_atom": 40, "magnetic_order": "ferromagnetic"}, "notes_on_the_results": {"notes": ["The remaining notes are on the crystal's structure and ground state.", "Another structure of this formula, one built by analogy with a form of CoPt₃, in space group R-3m, lies 36 meV per atom below the crystal."]}, "run_times": {"this_property": ["Our DFT code, r²SCAN single point with Bader charges (4 atoms, 3,456 k-points, spin-polarised): 74 s on 4 vCPUs (AMD EPYC)."]}}